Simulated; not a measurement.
{"material": "amorphous In₅₈Sn₂₈Mg₁₄ oxide", "family": "amorphous oxide semiconductors", "design": {"base": "In", "second": "Mg", "second_percent": 14, "third": "Sn", "third_percent": 28, "fourth": null, "fourth_percent": 0}, "nominal_atomic_percent": {"In": 22.57, "Mg": 5.45, "O": 61.09, "Sn": 10.89}, "method": "One cell of this glass, which learned potentials quenched from the melt and DFT then relaxed. One cell's values scatter about the glass's. Springs kept the hot anions from pairing. So fast a quench leaves more disorder than a real glass has, and the composition may really crystallise or unmix. VASP then calculated the cells in r²SCAN+rVV10 at one k-point, without spin. A cell counts as relaxed if no force is over 0.15 eV/Å. A learned potential proposes how the ions follow a strain or a field, and directions in which it slides are pinned. That can leave one cell's modulus a fifth too high. The moduli are Voigt's averages, an upper bound. Neighbours are counted within 1.32 times the cation's usual distance to its three nearest anions, and their means are over the cations. The mean bond length averages each kind of bond's median. The formation energy is from the elements' crystals and molecules, whose runs had their own cutoff and k-meshes, with no correction. The electrons' responses are plain r²SCAN's. ε∞ is from our DFT code, by perturbation theory on a 3×3×3 mesh, with the cells as VASP had relaxed them. The ions' part of κ is VASP's, with Born charges from a finite field at one k-point. The spectrum is VASP's, of independent electrons on a 3×3×3 mesh, with the empty bands raised by HSE06's shift. Tauc's line is fitted where α is 30,000 to 200,000 per cm, and no gap is given where it ends well below the cells' lowest transitions. The index is at 633 nm, from our DFT code's ε∞, with that spectrum's dispersion.", "check_against_measurements": {"summary": "Against measurements on dense films and bulk glasses of oxides and oxynitrides, this method's mean error, and its root-mean-square error in a change, were: density 1% low and 5% (45 cases); Young's modulus 18% low and 21% (29 cases); index 1% high and 3% (34 cases); dielectric constant κ 3% low and 37% (76 cases); Tauc gap 13% low and 23% (31 cases, and 1 with no value). Over amorphous materials of all sorts, they were 1% high and 2% for 50 bond lengths, and 1% high and 13% for 53 coordination numbers. No formation energy or thermal conductivity was compared. Those cases had ε∞ from VASP's finite field at one k-point, so the index and κ with our DFT code's ε∞ haven't been compared with measurements.", "properties": {"density": {"bar": "met", "least_change_taken_as_resolved": "12%"}, "Young's modulus": {"bar": "missed, with an error in a change of 21% (23% among films), against a bar of 11% and 64% for predicting no change", "least_change_taken_as_resolved": "26%"}, "refractive index": {"bar": "missed, with an error in a change of 4.1% among films, against a bar of 3.5% and 19% for predicting no change", "least_change_taken_as_resolved": "7%"}, "dielectric constant κ": {"bar": "missed, with an error in a change of 37% (45% among films), against a bar of 15% and 90% for predicting no change", "least_change_taken_as_resolved": "57%"}, "mean bond length": {"bar": "missed, with an error in a change of 2.7% among films, against a bar of 2% and 22% for predicting no change", "least_change_taken_as_resolved": "4%"}, "mean coordination number": {"bar": "missed, with an error in a change of 13% (15% among films), against a bar of 10% and 69% for predicting no change", "least_change_taken_as_resolved": "17%"}}}, "atoms_in_the_cell": {"In": 22, "Mg": 6, "O": 61, "Sn": 11}, "density_g_per_cm3": 6.414, "youngs_modulus_gpa": 123.925, "mean_coordination": 5.59, "mean_bond_length_angstrom": 2.117, "formation_energy_ev_per_atom": -1.924, "static_dielectric_constant": 14.856, "refractive_index": 2.117, "bulk_modulus_gpa": 121.341, "shear_modulus_gpa": 46.596, "electronic_dielectric_constant": 4.241, "hse06_gap_between_levels_at_gamma_ev": 2.302, "failures": [], "structure_from_the_learned_potential": {"cubic_cell_side_angstrom": 10.878, "positions_angstrom": {"In": [[3.416, 6.845, 8.565], [0.223, 8.855, 7.574], [8.534, 0.454, 7.037], [6.876, 5.91, 0.167], [5.389, 1.363, 6.13], [10.774, 3.334, 6.665], [7.311, 4.022, 6.173], [5.244, 9.256, 4.437], [7.724, 0.547, 4.052], [9.547, 8.039, 2.323], [4.268, 4.3, 0.279], [9.631, 5.731, 8.448], [4.321, 7.456, 1.014], [4.582, 3.936, 3.538], [2.893, 9.811, 6.585], [4.647, 0.91, 2.123], [2.323, 9.126, 2.855], [6.922, 6.203, 3.292], [10.486, 0.109, 0.697], [0.288, 10.643, 4.465], [7.79, 8.061, 6.072], [1.618, 2.363, 1.596]], "Mg": [[1.298, 1.067, 7.939], [2.639, 1.726, 4.805], [1.53, 5.514, 2.559], [1.554, 4.033, 9.774], [9.919, 4.818, 0.988], [5.528, 1.972, 9.157]], "O": [[4.464, 0.181, 9.649], [9.452, 4.036, 5.063], [2.461, 10.667, 4.371], [8.007, 4.497, 1.213], [5.295, 5.718, 1.838], [1.997, 7.794, 6.851], [3.135, 8.327, 10.344], [0.782, 10.543, 6.452], [6.309, 7.565, 4.724], [8.247, 6.573, 9.718], [2.35, 7.264, 1.743], [7.08, 2.894, 10.049], [9.616, 1.016, 4.932], [6.415, 4.502, 4.327], [10.345, 4.196, 9.993], [3.134, 1.324, 6.942], [0.127, 3.875, 2.345], [8.705, 3.867, 7.826], [4.939, 10.23, 6.331], [1.558, 3.16, 7.98], [0.94, 9.436, 0.32], [0.166, 1.097, 2.536], [1.891, 5.988, 9.67], [6.542, 0.609, 1.213], [8.181, 9.697, 2.932], [0.895, 2.572, 4.973], [0.251, 9.145, 3.073], [3.216, 2.271, 2.911], [1.343, 1.243, 10.657], [7.636, 10.075, 5.658], [4.095, 2.944, 5.318], [10.106, 1.672, 7.974], [0.851, 6.308, 4.315], [8.961, 6.551, 3.654], [4.346, 8.456, 7.858], [7.364, 1.928, 5.783], [3.116, 5.313, 3.8], [1.855, 10.139, 8.583], [7.485, 7.418, 1.556], [9.915, 8.045, 6.008], [3.081, 10.618, 1.471], [5.559, 0.457, 3.954], [3.385, 8.182, 4.497], [6.558, 9.017, 10.32], [8.242, 6.006, 6.491], [6.686, 0.592, 8.204], [3.418, 5.415, 6.922], [9.179, 1.693, 0.237], [9.463, 9.987, 8.445], [2.273, 4.228, 0.85], [3.796, 3.234, 9.444], [4.919, 6.098, 10.179], [0.144, 5.426, 6.941], [7.184, 8.495, 7.982], [10.543, 7.629, 9.239], [8.288, 2.232, 2.904], [9.027, 9.394, 0.472], [10.704, 6.597, 1.185], [5.391, 2.978, 1.575], [5.194, 8.997, 2.183], [5.57, 3.131, 7.455]], "Sn": [[1.161, 7.469, 10.819], [2.582, 6.493, 5.343], [7.012, 9.492, 1.337], [3.532, 3.385, 7.331], [7.395, 2.523, 1.152], [10.004, 6.109, 5.302], [9.051, 2.708, 9.4], [2.666, 10.39, 10.372], [8.519, 8.583, 9.521], [5.661, 9.755, 8.514], [10.135, 2.658, 3.716]]}}, "structure_relaxed_by_dft": {"cubic_cell_side_angstrom": 10.865, "positions_angstrom": {"In": [[3.43, 6.838, 8.555], [0.225, 8.858, 7.574], [8.531, 0.447, 7.042], [6.877, 5.866, 0.133], [5.397, 1.374, 6.116], [10.757, 3.319, 6.641], [7.3, 4.028, 6.171], [5.23, 9.242, 4.443], [7.714, 0.54, 4.054], [9.547, 8.033, 2.321], [4.248, 4.292, 0.29], [9.662, 5.728, 8.44], [4.335, 7.437, 1.014], [4.569, 3.944, 3.529], [2.896, 9.822, 6.586], [4.64, 0.902, 2.119], [2.324, 9.099, 2.849], [6.916, 6.177, 3.265], [10.468, 0.106, 0.668], [0.298, 10.647, 4.463], [7.777, 8.044, 6.05], [1.607, 2.362, 1.596]], "Mg": [[1.287, 1.072, 7.95], [2.645, 1.723, 4.792], [1.52, 5.51, 2.557], [1.562, 4.018, 9.76], [9.91, 4.817, 0.991], [5.517, 1.987, 9.158]], "O": [[4.461, 0.193, 9.651], [9.436, 4.034, 5.042], [2.471, 10.65, 4.368], [8.001, 4.489, 1.231], [5.26, 5.675, 1.844], [2.0, 7.798, 6.853], [3.149, 8.318, 10.334], [0.767, 10.549, 6.455], [6.296, 7.546, 4.698], [8.233, 6.556, 9.673], [2.36, 7.239, 1.737], [7.061, 2.936, 10.042], [9.601, 1.02, 4.93], [6.407, 4.489, 4.322], [10.339, 4.188, 9.991], [3.117, 1.32, 6.933], [0.117, 3.875, 2.344], [8.7, 3.878, 7.818], [4.948, 10.232, 6.339], [1.549, 3.159, 7.96], [0.941, 9.418, 0.323], [0.151, 1.089, 2.517], [1.894, 5.973, 9.648], [6.538, 0.596, 1.204], [8.169, 9.677, 2.93], [0.894, 2.557, 4.944], [0.257, 9.127, 3.093], [3.209, 2.271, 2.902], [1.336, 1.245, 10.632], [7.616, 10.064, 5.661], [4.1, 2.942, 5.312], [10.096, 1.675, 7.976], [0.835, 6.337, 4.299], [8.942, 6.548, 3.642], [4.359, 8.45, 7.849], [7.371, 1.935, 5.792], [3.081, 5.29, 3.824], [1.855, 10.126, 8.576], [7.456, 7.392, 1.529], [9.903, 8.03, 6.023], [3.071, 10.602, 1.474], [5.551, 0.455, 3.948], [3.384, 8.158, 4.489], [6.541, 9.004, 10.302], [8.228, 5.996, 6.478], [6.699, 0.611, 8.226], [3.412, 5.412, 6.913], [9.147, 1.679, 0.218], [9.467, 9.997, 8.475], [2.256, 4.23, 0.856], [3.771, 3.228, 9.44], [4.921, 6.078, 10.154], [0.164, 5.412, 6.908], [7.198, 8.514, 7.961], [10.541, 7.616, 9.233], [8.265, 2.218, 2.898], [9.017, 9.371, 0.471], [10.698, 6.587, 1.187], [5.385, 2.957, 1.568], [5.185, 8.991, 2.185], [5.564, 3.144, 7.462]], "Sn": [[1.174, 7.453, 10.806], [2.555, 6.494, 5.346], [7.002, 9.473, 1.331], [3.523, 3.385, 7.323], [7.381, 2.51, 1.147], [9.984, 6.1, 5.286], [9.029, 2.715, 9.384], [2.665, 10.376, 10.365], [8.516, 8.565, 9.508], [5.664, 9.758, 8.509], [10.107, 2.653, 3.697]]}}, "run_times": ["r²SCAN response to a field in our DFT code, 4 runs (98 to 103 atoms): 26 to 33 s each on one H100."]}